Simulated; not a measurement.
{"conductor": "Al (fcc)", "space_group": "Fm-3m (225)", "shape": "a free-standing (110) film", "atoms_in_the_bare_cut's_repeat": "Al8", "nominal_thickness_nm_at_r²SCAN's_lattice": 1.13, "series": ["The (110) films of Al (fcc)", "Conductors' bare films of about 1.15 nm in thickness"], "about": "The ballistic conductance counts the channels that are open along the current, with the atoms at rest. It's the most that this perfect periodic structure could pass, with ideal contacts, and isn't a resistivity: a real line conducts far less once it's longer than a mean free path, and roughness can scatter its surface's states most.", "method": "Plane-wave PAW DFT in VASP, in r²SCAN, PBEsol and RPBE, at 450 eV, with the datasets Al, about 15 Å of vacuum and no dipole correction. The structure is r²SCAN's, and in PBEsol and RPBE it's scaled evenly to that method's own bulk volume, without being relaxed again. The self-consistent run, which gives the work function, has a Gaussian smearing of 0.06 eV, and k-points that span 96 Å or more. In its fixed potential we took the bands and their slopes at 1432 k-points in r²SCAN, on a mesh that is 3 times as fine near the Fermi level. Our own script then continued each level linearly across its cell of that mesh, found the chemical potential at 300 K, and averaged the number of open channels over the electrons' energies. The bulk's values are calculated likewise, along the same direction. The nominal thickness is that of a layer that holds the conductor's atoms at the bulk's mean volume for an atom. The excess energy is at 0 K, over as much of the bulk crystal as its atoms make. 1 fΩ m² is 10⁻¹⁵ Ω m², and one quantum is 77.5 µS.", "structure_found_by": "It's a flat cut through the crystal. It keeps r²SCAN's bulk lattice along its plane, in the shortest repeat. PBEsol relaxed all its atoms, both as cut and from a shaken start with no symmetry. The shaken one ended no lower, to within 5 meV, so r²SCAN then relaxed the other. Longer repeats and other packings weren't searched, so it needn't be the lowest form, and a real film might reconstruct or break up. r²SCAN's relaxation has 0.1 eV of smearing, and k-points that span 40 Å or more. With those it also tried a start with parallel moments and one with mixed signs. No moment of 0.1 μB stayed that lowers the cell by 3 meV, so the final runs start with no spin.", "tests": "Our sums gave free electrons' exact conductance within 1% in one, two and three dimensions, but they can miscount at a node or a small gap, usually upwards, unless the mesh there is very fine. Several metals' bulk conductances are within about 1% of those that a second code, our DFT code, gave by another method, and CoSi's and CuAl2's within 3%. A finer mesh moved most tested bulks' by at most about 1%. In seven films, of Cu, Ru, Mo, NiAl, MoP, CoSi and NbAs, a cutoff of 600 eV, 5 Å more vacuum, denser k-points or a finer mesh for the bands moved r²SCAN's conductance by at most 1.1%, its excess energy by 0.4% and its work function by 0.03 eV (0.7%). ", "lab_check": "The conductance hasn't been checked against measurements. The work functions missed our check, on 24 clean faces of ten elements, in films of 1.5 nm or more, against Derry, Kern and Worth's recommended values (as arXiv:1902.07811 quotes them). On average r²SCAN's were 0.28 eV (5.9%) off, PBEsol's 0.20 eV (4.2%) and RPBE's 0.41 eV (8.7%), mostly too low, where our mark was 5%. Their changes between faces were 38 to 43% off, against a mark of 35%, though about 89% had the right sign.", "results": {"r²SCAN": {"ballistic_conductance_along": {"[1-10]": {"in_quanta_of_2e2_over_h_per_nm_of_width": 19.3, "per_area_of_the_cross_section_per_fOhm_m2": 1.33, "the_bulk's_per_fOhm_m2": 1.37, "over_the_bulk's": 0.965, "quanta_with_the_chemical_potential_shifted_by_eV": {"-0.2": 19.2, "-0.1": 19.7, "+0.1": 18.2, "+0.2": 17.4}, "conductivity_over_the_bulk's_if_all_states_had_one_lifetime": 0.787}, "[001]": {"in_quanta_of_2e2_over_h_per_nm_of_width": 19.0, "per_area_of_the_cross_section_per_fOhm_m2": 1.3, "the_bulk's_per_fOhm_m2": 1.48, "over_the_bulk's": 0.883, "quanta_with_the_chemical_potential_shifted_by_eV": {"-0.2": 18.2, "-0.1": 18.9, "+0.1": 18.4, "+0.2": 17.8}, "conductivity_over_the_bulk's_if_all_states_had_one_lifetime": 0.766}}, "density_of_states_at_the_chemical_potential_per_eV_and_atom_of_the_conductor": 0.428, "the_bulk's_density_of_states": 0.375, "work_function_eV": 4.17, "excess_energy_eV_per_atom": 0.194, "excess_energy_per_nominal_surface_J_m2": 1.11}, "PBEsol": {"lengths_scaled_by": 1.0072, "ballistic_conductance_along": {"[1-10]": {"in_quanta_of_2e2_over_h_per_nm_of_width": 20.4, "per_area_of_the_cross_section_per_fOhm_m2": 1.39, "the_bulk's_per_fOhm_m2": 1.46, "over_the_bulk's": 0.957, "quanta_with_the_chemical_potential_shifted_by_eV": {"-0.2": 20.4, "-0.1": 20.8, "+0.1": 19.3, "+0.2": 18.8}, "conductivity_over_the_bulk's_if_all_states_had_one_lifetime": 0.789}, "[001]": {"in_quanta_of_2e2_over_h_per_nm_of_width": 19.4, "per_area_of_the_cross_section_per_fOhm_m2": 1.32, "the_bulk's_per_fOhm_m2": 1.55, "over_the_bulk's": 0.855, "quanta_with_the_chemical_potential_shifted_by_eV": {"-0.2": 18.8, "-0.1": 19.4, "+0.1": 19.0, "+0.2": 18.4}, "conductivity_over_the_bulk's_if_all_states_had_one_lifetime": 0.747}}, "density_of_states_at_the_chemical_potential_per_eV_and_atom_of_the_conductor": 0.457, "the_bulk's_density_of_states": 0.405, "work_function_eV": 4.17, "excess_energy_eV_per_atom": 0.203, "excess_energy_per_nominal_surface_J_m2": 1.14}, "RPBE": {"lengths_scaled_by": 1.0187, "ballistic_conductance_along": {"[1-10]": {"in_quanta_of_2e2_over_h_per_nm_of_width": 20.6, "per_area_of_the_cross_section_per_fOhm_m2": 1.39, "the_bulk's_per_fOhm_m2": 1.44, "over_the_bulk's": 0.962, "quanta_with_the_chemical_potential_shifted_by_eV": {"-0.2": 20.4, "-0.1": 21.0, "+0.1": 19.4, "+0.2": 18.9}, "conductivity_over_the_bulk's_if_all_states_had_one_lifetime": 0.793}, "[001]": {"in_quanta_of_2e2_over_h_per_nm_of_width": 19.0, "per_area_of_the_cross_section_per_fOhm_m2": 1.28, "the_bulk's_per_fOhm_m2": 1.53, "over_the_bulk's": 0.838, "quanta_with_the_chemical_potential_shifted_by_eV": {"-0.2": 18.4, "-0.1": 19.2, "+0.1": 18.6, "+0.2": 18.0}, "conductivity_over_the_bulk's_if_all_states_had_one_lifetime": 0.723}}, "density_of_states_at_the_chemical_potential_per_eV_and_atom_of_the_conductor": 0.464, "the_bulk's_density_of_states": 0.411, "work_function_eV": 4.08, "excess_energy_eV_per_atom": 0.164, "excess_energy_per_nominal_surface_J_m2": 0.9}}, "agreement_on_the_conductance_per_area": {"[1-10]": {"range_across_methods_as_percent_of_their_mean": 5, "it_is": "below the bulk's in every method"}, "[001]": {"range_across_methods_as_percent_of_their_mean": 3, "it_is": "below the bulk's in every method"}}, "inside_the_film": {"about": "In r²SCAN. The shares of the conductance along [1-10] weigh each state by its projections on the atoms' spheres, which favour d orbitals.", "layers": 8, "spacings_of_the_top_layers_in_the_bulk_and_here_A": [[1.41, 1.323], [1.41, 1.459], [1.41, 1.402]], "percent_of_the_conductance_by_layer_from_the_top": [["Al", 14.7], ["Al", 11.8], ["Al", 11.5], ["Al", 12.0], ["Al", 12.0], ["Al", 11.5], ["Al", 11.8], ["Al", 14.8]]}, "structure_in_r²SCAN": {"repeat_A": [[2.8202, 0.0, 0.0], [0.0, 3.9884, 0.0]], "currents'_directions": {"[1-10]": [1.0, 0.0, 0.0], "[001]": [0.0, 1.0, 0.0]}, "atoms_A": [["Al", 1.41, 1.994, 7.535], ["Al", 0.0, 0.0, 8.858], ["Al", 1.41, 1.994, 10.317], ["Al", 0.0, 0.0, 11.719], ["Al", 1.41, 1.994, 13.181], ["Al", 0.0, 0.0, 14.583], ["Al", 1.41, 1.994, 16.042], ["Al", 0.0, 0.0, 17.365]]}, "run_times": ["r²SCAN relaxation of a bulk crystal, in VASP, 2 runs (1 atoms): 12 to 28 s each on 16 vCPUs (AMD EPYC).", "r²SCAN bands of a bulk crystal, in VASP (1 atoms): 173 s on 16 vCPUs (AMD EPYC).", "PBEsol relaxation of a bulk crystal, in VASP, 2 runs (1 atoms): 6 to 7 s each on 16 vCPUs (AMD EPYC).", "PBEsol bands of a bulk crystal, in VASP (1 atoms): 65 s on 16 vCPUs (AMD EPYC).", "RPBE relaxation of a bulk crystal, in VASP, 2 runs (1 atoms): 6 to 8 s each on 16 vCPUs (AMD EPYC).", "RPBE bands of a bulk crystal, in VASP (1 atoms): 56 s on 16 vCPUs (AMD EPYC).", "PBEsol relaxation of a film, in VASP, 2 runs (8 atoms): 61 to 158 s each on 16 vCPUs (AMD EPYC).", "r²SCAN relaxation of a film, in VASP (8 atoms): 234 s on 16 vCPUs (AMD EPYC).", "r²SCAN single point of a film, in VASP, 2 runs (8 atoms): 239 to 318 s each on 16 vCPUs (Intel Xeon).", "r²SCAN bands of a film, in VASP (8 atoms): 2,761 s on 16 vCPUs (AMD EPYC).", "r²SCAN single point of a bulk crystal, in VASP (1 atoms): 405 s on 16 vCPUs (AMD EPYC).", "PBEsol bands of a film, in VASP (8 atoms): 661 s on 16 vCPUs (AMD EPYC).", "PBEsol single point of a bulk crystal, in VASP (1 atoms): 137 s on 16 vCPUs (AMD EPYC).", "RPBE bands of a film, in VASP (8 atoms): 967 s on 16 vCPUs (AMD EPYC).", "RPBE single point of a bulk crystal, in VASP (1 atoms): 217 s on 16 vCPUs (Intel Xeon)."]}